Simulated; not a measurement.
{"formula": "Rh13Pt3", "space_group": "Amm2", "property": "plasma frequency and Fermi velocity", "method": {"name": "r²SCAN", "program": "The DFT code and BoltzTraP2 26.3.1", "known_error": "In our tests on 28 metals, its plasma frequencies missed the measured ones by 13% in the median and were mostly too high, most of all in the magnets Fe and FeSn, at 1.7 and 2.6 times the measured."}, "notes": ["BoltzTraP2 interpolated the bands from 15888 irreducible k-points. The sums over the Fermi surface are at 300 K, without spin–orbit coupling. The plasma frequency is Drude's, unscreened. All electrons are taken to have one mean free path λ, which isn't calculated. Correlations that make electrons heavier are left out."], "values": {"plasma_frequency_eV": 7.32, "rms_fermi_velocity_1e5_m_per_s": 4.75, "resistivity_times_mean_free_path_1e-16_ohm_m2": 4.76, "lowest_plasma_frequency_eV": 6.83, "highest_plasma_frequency_eV": 7.6, "resistivity_times_mean_free_path_along_best_axis_1e-16_ohm_m2": 4.47, "resistivity_times_mean_free_path_along_worst_axis_1e-16_ohm_m2": 5.33}, "structure": {"cell": {"a": 7.652, "b": 7.653, "c": 7.654}, "sites": [["Rh", "2a", 0, 0, 0], ["Rh", "2a", 0, 0, 0.4938], ["Rh", "2b", 0.5, 0, 0.4947], ["Rh", "4c", 0.2477, 0, 0.249], ["Rh", "4d", 0, 0.2473, 0.2471], ["Rh", "4e", 0.5, 0.2478, 0.2477], ["Rh", "8f", 0.2481, 0.2489, 0.4972], ["Pt", "2b", 0.5, 0, 1], ["Pt", "4c", 0.2479, 0, 0.7459]], "relaxed_in": "r²SCAN", "starting_structure": "a calculated one from the Alexandria database"}, "ground_state": {"method": "r²SCAN", "program": "dft", "energy_above_hull_meV_per_atom": 3, "magnetic_order": "none"}, "notes_on_the_results": {"notes": ["The plasma frequency is 7.60 eV along b, 7.50 along c and 6.83 along a, with a root mean square of 7.32. On their own k-mesh, these sums have 1.27 states per eV and atom at the Fermi level.", "The resistivity times λ is 4.47 × 10⁻¹⁶ Ω m² along b, 4.58 along c and 5.33 along a, with a harmonic mean of 4.76."]}, "run_times": {"this_property": ["r²SCAN single point with band energies, 58 runs (16 atoms, 192 k-points): from 20 s (bands at 154 k-points) to 5.4 min (bands at 569 k-points) on 16 vCPUs, summing to 1.9 h.", "BoltzTraP2, band interpolation and Boltzmann transport, 5 runs (16 atoms): from 5 s (24 bands, 75 irreducible k-points) to 62 s (26 bands, 2,763 irreducible k-points) on 4 vCPUs (AMD EPYC), summing to 98 s.", "BoltzTraP2, band interpolation and Boltzmann transport, 2 runs (16 atoms, 26 bands): 2.8 min (7,969 irreducible k-points) and 18 min (15,888 irreducible k-points) on 32 vCPUs.", "Together these used 42 vCPU-hours."]}}